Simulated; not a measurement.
{"series": "A vacancy of O (3-fold in the interior), in a stack of orthorhombic Hf₀.₅Zr₀.₅O₂ between W(001) electrodes, by its depth", "what_changes": "its depth", "about": "These values are gathered from the members' own records, and the series may have further members that aren't given here. A pair of members is compared in the methods that have both. The methods disagree on it if two put it in opposite orders, each by more than any stated margin, and it's otherwise too close to tell if one is within that margin. Signs are counted likewise. A percentage is null where the mean size is within the margin. Agreement between methods doesn't show that they're right.", "quantities": [{"quantity": "the formation energy at the electrode's Fermi level, with atoms from their elements, in eV", "methods_and_checks": ["Plane-wave PAW DFT, with waves that fade out about a cutoff of 510 eV and end at 561, a shifted 2×2×1 k-mesh and 0.2 eV of Gaussian smearing, extrapolated to none. The meta-GGA r²SCAN relaxed all the atoms, and so did the screened hybrid HSE06 for a defect that was put over 3.5 Å into the oxide. The other values, with the meta-GGA LAK's and the GGA PBEsol's, are single points on r²SCAN's structures. Each functional's last run had a search for lower electronic states, and a free spin unless a note says otherwise. A hybrid gives the oxide the widest gap of these, and is the least suited to the metal. Against 10 measured barriers for electrons, in stacks with stoichiometric interfaces, HSE06 was 1.34 eV off on average (42% of their size), mostly too low. That failed our check, as it did no better between like cases than predicting no change. Against 8 measured barriers for electrons, in stacks with oxidised interfaces, HSE06 was 0.80 eV off on average (25% of their size), mostly too low. That failed our check, as it did no better between like cases than predicting no change. A defect's shift of the barrier had the measured sign in 9 of 9 cases in HSE06, as a median over sites, though 7 of those medians were under 0.1 eV. No formation energy or size of a shift was checked. The cell is neutral, so any charge on the defect comes from the electrodes, whose Fermi level sets it. Every value is for this cell's 7.5 × 10¹³ defects per cm², with no correction to a lone defect. Inside the oxide that density favours smaller charges, lowers a positive defect's levels and raises a negative one's. No value has vibrations or temperature. At interface 2 the electrode has drawn O outwards, so that the oxide's outer layers there are rebuilt and have O vacancies of their own."], "members": [{"member": "2.0 Å from the electrode's outer plane at interface 1, where O82 had two Hf and one W", "note": "The barrier's shift is this form's, and not the defect's in general. In r²SCAN another form is 0.05 eV higher, and at this cell's density shifts it by +0.00 eV instead of +0.12. In PBEsol the oxide's inner atoms hold a little charge at the Fermi level, in the tails of the electrode's states or in states of their own.", "HSE06": 5.62, "LAK": 5.7, "r²SCAN": 5.79, "PBEsol": 5.48}, {"member": "4.1 Å from the electrode's outer plane at interface 1, in the orthorhombic Hf₀.₅Zr₀.₅O₂, where O113 had two Zr and one Hf", "HSE06": 6.19, "LAK": 6.31, "r²SCAN": 6.42}, {"member": "6.8 Å from the electrode's outer plane at interface 1, in the orthorhombic Hf₀.₅Zr₀.₅O₂, where O143 had two Hf and one Zr", "note": "Its charge state is 0 in HSE06 and r²SCAN and −1 in LAK. In HSE06 charge +1 is only 0.08 eV higher. In LAK charge 0 is as low, within 0.01 eV. In r²SCAN charge −1 is only 0.04 eV higher.", "HSE06": 6.31, "LAK": 6.44, "r²SCAN": 6.53}, {"member": "9.0 Å from the electrode's outer plane at interface 2, in the orthorhombic Hf₀.₅Zr₀.₅O₂, where O176 had two Zr and one Hf", "note": "Its charge state is +1 in HSE06 and r²SCAN and +2 in LAK. In HSE06 charge +2 is only 0.04 eV higher, and may well be the lower for a lone defect. In HSE06 charge 0 is only 0.03 eV higher. In LAK charge 0 is only 0.06 eV higher. In LAK charge +1 is as low, within 0.01 eV. In r²SCAN charge 0 is only 0.04 eV higher. In r²SCAN charge +2 is only 0.01 eV higher, and may well be the lower for a lone defect. By a continuum model that is good to about a factor of two, with a charge of +2 its periodic copies raise the formation energy by roughly 0.1 eV, against a lone defect's between the same electrodes.", "HSE06": 6.33, "LAK": 6.39, "r²SCAN": 6.54}, {"member": "6.5 Å from the electrode's outer plane at interface 2, in the orthorhombic Hf₀.₅Zr₀.₅O₂, where O207 had two Hf and one Zr", "note": "Its charge state is +2 in HSE06 and r²SCAN. In HSE06 and r²SCAN the bonding also changed over 5 Å from the defect (Hf211–O229, Hf214–O235 and Zr239–O250), which is particular to this model, and the bands' shifts include that dipole. Atoms there moved by up to 0.8 Å, so in another cell the energy could differ by half an eV or more.", "HSE06": 5.69, "LAK": 5.61, "r²SCAN": 5.87}, {"member": "4.0 Å from the electrode's outer plane at interface 2, in the orthorhombic Hf₀.₅Zr₀.₅O₂, where O222 had two Zr and one Hf", "HSE06": 5.99, "LAK": 5.96, "r²SCAN": 6.18}, {"member": "1.9 Å from the electrode's outer plane at interface 2, where O258 had two Zr and one W", "note": "In PBEsol the oxide's inner atoms hold a little charge at the Fermi level, in the tails of the electrode's states or in states of their own.", "HSE06": 5.43, "LAK": 5.31, "r²SCAN": 5.5, "PBEsol": 5.31}], "agreement": {"margin": 0.05, "all methods": {"on_each_member's_sign": {"agree": 7, "disagree": 0}, "on_each_pair's_order": {"agree": 19, "disagree": 1, "too_close_to_tell": 1}}, "LAK against HSE06": {"on_each_member's_sign": {"agree": 7, "disagree": 0}, "on_each_pair's_order": {"agree": 19, "disagree": 1, "too_close_to_tell": 1}, "mean_difference": 0.0229, "mean_absolute_difference_as_percent_of_the_mean_size": 1.5, "mean_absolute_difference_in_changes_between_members_as_percent_of_their_mean_size": 27.5}, "r²SCAN against HSE06": {"on_each_member's_sign": {"agree": 7, "disagree": 0}, "on_each_pair's_order": {"agree": 20, "disagree": 0, "too_close_to_tell": 1}, "mean_difference": 0.181, "mean_absolute_difference_as_percent_of_the_mean_size": 3.1, "mean_absolute_difference_in_changes_between_members_as_percent_of_their_mean_size": 13.3}, "PBEsol against HSE06": {"on_each_member's_sign": {"agree": 2, "disagree": 0}, "on_each_pair's_order": {"agree": 1, "disagree": 0}, "mean_difference": -0.13, "mean_absolute_difference_as_percent_of_the_mean_size": 2.4, "mean_absolute_difference_in_changes_between_members_as_percent_of_their_mean_size": 10.5}}}, {"quantity": "the shift of the electron barrier at the nearer interface, in eV", "methods_and_checks": ["Plane-wave PAW DFT, with waves that fade out about a cutoff of 510 eV and end at 561, a shifted 2×2×1 k-mesh and 0.2 eV of Gaussian smearing, extrapolated to none. The meta-GGA r²SCAN relaxed all the atoms, and so did the screened hybrid HSE06 for a defect that was put over 3.5 Å into the oxide. The other values, with the meta-GGA LAK's and the GGA PBEsol's, are single points on r²SCAN's structures. Each functional's last run had a search for lower electronic states, and a free spin unless a note says otherwise. A hybrid gives the oxide the widest gap of these, and is the least suited to the metal. Against 10 measured barriers for electrons, in stacks with stoichiometric interfaces, HSE06 was 1.34 eV off on average (42% of their size), mostly too low. That failed our check, as it did no better between like cases than predicting no change. Against 8 measured barriers for electrons, in stacks with oxidised interfaces, HSE06 was 0.80 eV off on average (25% of their size), mostly too low. That failed our check, as it did no better between like cases than predicting no change. A defect's shift of the barrier had the measured sign in 9 of 9 cases in HSE06, as a median over sites, though 7 of those medians were under 0.1 eV. No formation energy or size of a shift was checked. The cell is neutral, so any charge on the defect comes from the electrodes, whose Fermi level sets it. Every value is for this cell's 7.5 × 10¹³ defects per cm², with no correction to a lone defect. Inside the oxide that density favours smaller charges, lowers a positive defect's levels and raises a negative one's. No value has vibrations or temperature. At interface 2 the electrode has drawn O outwards, so that the oxide's outer layers there are rebuilt and have O vacancies of their own."], "members": [{"member": "2.0 Å from the electrode's outer plane at interface 1, where O82 had two Hf and one W", "note": "The barrier's shift is this form's, and not the defect's in general. In r²SCAN another form is 0.05 eV higher, and at this cell's density shifts it by +0.00 eV instead of +0.12. In PBEsol the oxide's inner atoms hold a little charge at the Fermi level, in the tails of the electrode's states or in states of their own.", "HSE06": 0.12, "LAK": 0.11, "r²SCAN": 0.12, "PBEsol": 0.1}, {"member": "4.1 Å from the electrode's outer plane at interface 1, in the orthorhombic Hf₀.₅Zr₀.₅O₂, where O113 had two Zr and one Hf", "HSE06": 0.0, "LAK": 0.0, "r²SCAN": -0.01}, {"member": "4.0 Å from the electrode's outer plane at interface 2, in the orthorhombic Hf₀.₅Zr₀.₅O₂, where O222 had two Zr and one Hf", "HSE06": -0.02, "LAK": -0.04, "r²SCAN": -0.04}, {"member": "1.9 Å from the electrode's outer plane at interface 2, where O258 had two Zr and one W", "note": "In PBEsol the oxide's inner atoms hold a little charge at the Fermi level, in the tails of the electrode's states or in states of their own.", "HSE06": -0.08, "LAK": -0.07, "r²SCAN": -0.07, "PBEsol": -0.08}], "agreement": {"margin": 0.02, "all methods": {"on_each_member's_sign": {"agree": 2, "disagree": 0, "too_close_to_tell": 2}, "on_each_pair's_order": {"agree": 5, "disagree": 0, "too_close_to_tell": 1}}, "LAK against HSE06": {"on_each_member's_sign": {"agree": 2, "disagree": 0, "too_close_to_tell": 2}, "on_each_pair's_order": {"agree": 5, "disagree": 0, "too_close_to_tell": 1}, "mean_difference": -0.005, "mean_absolute_difference_as_percent_of_the_mean_size": 18.2, "mean_absolute_difference_in_changes_between_members_as_percent_of_their_mean_size": 16.1}, "r²SCAN against HSE06": {"on_each_member's_sign": {"agree": 2, "disagree": 0, "too_close_to_tell": 2}, "on_each_pair's_order": {"agree": 5, "disagree": 0, "too_close_to_tell": 1}, "mean_difference": -0.005, "mean_absolute_difference_as_percent_of_the_mean_size": 18.2, "mean_absolute_difference_in_changes_between_members_as_percent_of_their_mean_size": 16.1}, "PBEsol against HSE06": {"on_each_member's_sign": {"agree": 2, "disagree": 0}, "on_each_pair's_order": {"agree": 1, "disagree": 0}, "mean_difference": -0.01, "mean_absolute_difference_as_percent_of_the_mean_size": 10.0, "mean_absolute_difference_in_changes_between_members_as_percent_of_their_mean_size": 10.0}}}]}